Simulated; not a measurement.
{"formula": "AgBiP2Se6", "space_group": "R-3", "property": "point defect", "of": {"defect": "O on Se's site", "site": ["Se", "18f", 0.0009, 0.3746, 0.6274]}, "method": {"name": "DD-RSH-CAM supercell at one k-point, with the atoms held where r²SCAN+rVV10 left them after a search in PBEsol, and corrected for its size", "program": "VASP 6.6.1, with our DFT code for the band gap and the permittivities, our DFT code for the step to the valence-band top, and pydefect 0.10.1 for the correction", "known_error": "This sort of defect wasn't checked systematically, but donors' levels deeper than 0.1 eV were 0.4 eV from measured ones on average, and anion vacancies' 0.2 eV. Any check of this hybrid's levels against measurement, here or in the notes, used r²SCAN's step from the supercell's highest filled level to the valence-band top. None was repeated with the hybrid's own step, which is used here. That step is calculated in our DFT code, and is taken to be the same in VASP."}, "notes": ["An electron that might trap itself beside it wasn't sought. Only the nearest neighbours are listed, so longer bonds may be left out.", "The remaining notes are on the crystal's structure and ground state.", "r²SCAN+rVV10 puts Cu's and Ag's filled d levels too high, so such a compound's gap is typically 0.6 to 1.1 eV too narrow, and can close.", "With spin–orbit coupling a gap in r²SCAN+rVV10 is usually too narrow, so it needn't be nearer the real one than the gap without."], "caution": "Some of these results are doubtful; see the notes after them.", "values": {"host_band_gap_eV": 2.17, "stable_charges": [0, -2], "transition_levels": [{"charges": "0/-2", "above_valence_band_eV": 2.06, "below_conduction_band_eV": 0.12}]}, "structure": {"cell": {"a": 6.665, "c": 40.044}, "sites": [["Ag", "6c", 0, 0, 0.0932], ["Bi", "6c", 0, 0, 0.4125], ["P", "6c", 0, 0, 0.2223], ["P", "6c", 0, 0, 0.2789], ["Se", "18f", 0.0009, 0.3746, 0.6274], ["Se", "18f", 0.0113, 0.6475, 0.8716]], "relaxed_in": "r²SCAN+rVV10", "starting_structure": "a measured one from the Crystallography Open Database"}, "ground_state": {"method": "r²SCAN+rVV10", "program": "our DFT code", "energy_above_hull_meV_per_atom": 0, "magnetic_order": "none"}, "notes_on_the_results": {"notes": ["Charges from +2 to −2 were calculated, in a supercell of 60 atoms whose images lie 11.5 Å apart. There, at one mean-value k-point, away from Γ, VASP relaxed 18 defect structures with PBEsol, and then, with r²SCAN+rVV10, the best at each charge that the defect held. A relaxation stops, often at its first step in the second functional, once it is predicted to gain under 4 meV more in the first or 8 meV in the second, and that gain is counted. One that runs out of steps may have up to 50 meV left. The size correction (after Kumagai and Oba) uses a static permittivity taken as 8 to 25 by axis. In our DFT code's perturbation theory with r²SCAN a polar vibration is too near zero in frequency to fix the permittivity, and that vibration is taken as real and very soft. Of two sites it is on the one that is lowest at a charge of 0, by 0.02 eV in PBEsol. Its other charges were started only there, and on another site its levels may differ.", "VASP then ran DD-RSH-CAM on four of the defect's structures and on the perfect cell, with the atoms held. Those are the states that were stable in r²SCAN or might become so, and the hybrid hasn't tested any other charge. The valence-band top is the perfect cell's highest level, moved by DD-RSH-CAM's own step from its k-point to the true top, and the gap of 2.2 eV is DD-RSH-CAM's by our DFT code. These values leave out spin–orbit coupling, which narrows the ground state's gap by 0.36 eV. The step from the perfect cell's highest filled level to the valence-band top is 0.13 eV, by two DD-RSH-CAM runs in our DFT code on r²SCAN+rVV10's structures: the perfect supercell at its one k-point, and the crystal's own cell on a k-mesh. Having only one k-point shifts that level, usually downwards through the exact exchange, and counting the step from it cancels that error. DD-RSH-CAM's share of exact exchange falls from 100% at short range to 11% at long range, which is the inverse of the crystal's electronic permittivity, and is half way between at 0.4 Å.", "As the Fermi level rises through the gap, the defect's charge goes from 0 to −2. (0/−2) lies 2.06 eV above the valence-band top and 0.12 eV below the conduction-band bottom. It takes more than one electron at once (negative U), and there the charge −1 lies 0.31 eV higher. No positive state was found to be stable in the gap.", "Counting from the valence-band top, the study from r²SCAN+rVV10's energies, in HSE06's gap of 2.0 eV, has (+1/0) at 0.18 eV; (0/−2) at 1.79 eV. That puts (+1/0) 1.87 eV and (0/−2) 0.26 eV below HSE06's conduction-band bottom. That study's energy at a charge of +1 isn't plain r²SCAN's, whose self-interaction tends to spread a carrier. The trapped hole's energy is taken from its orbital, as calculated in the same structure without that carrier.", "At a charge of 0, it has 1 P at 1.53 Å, where Se had 1 P at 2.19 Å, and lies 0.8 Å off the site. At a charge of −2, it has 1 P at 1.57 Å, where Se had 1 P at 2.19 Å, and lies 1.1 Å off the site, and one P atom has moved 0.8 Å towards the defect's site.", "In DD-RSH-CAM some of the charge is in a band at a charge of +1, so that state is left out.", "At a charge of 0, DD-RSH-CAM leaves a force of 1.7 eV/Å, net of any in the perfect cell, on an atom, so that state might gain up to some tenths of an eV by relaxing.", "That near the conduction-band bottom, and at so high a charge, (0/−2) may not lie in the gap at all, given the error of the correction for the cell's size.", "The remaining notes are on the crystal's structure and ground state.", "The ground state's band edges weren't searched for again with spin–orbit coupling, so its gap with that may be too wide."]}, "run_times": {"this_property": ["Our DFT code, r²SCAN DFPT permittivity and Born charges with their ground state (20 atoms, 32 k-points, further k-points of its own for the field's response): 3.0 min on 16 vCPUs (AMD EPYC).", "Our DFT code, RPA@r²SCAN dielectric matrix at one q-point with its ground state (20 atoms, 4 k-points, 2,142 empty bands, 100 eV screening cutoff): 1.7 min on 16 vCPUs (Intel Xeon).", "Our DFT code, DD-RSH-CAM single point (20 atoms, 25 k-points): 2.4 min on 16 vCPUs (Intel Xeon).", "Our DFT code, DD-RSH-CAM's screened stand-in single point with band energies (20 atoms, 25 k-points, bands at 3 k-points): 4.9 min on 16 vCPUs (AMD EPYC).", "Our DFT code, r²SCAN single point (20 atoms, 25 k-points): 11 s on 4 vCPUs (AMD EPYC).", "Our DFT code, r²SCAN single point (20 atoms, 98 k-points): 10 s on 16 vCPUs (AMD EPYC).", "Our DFT code, r²SCAN single point with band energies, 3 runs (20 atoms, 25 k-points): from 8 s (bands at 19 k-points) to 10 s (bands at 41 k-points) on 16 vCPUs (AMD EPYC), summing to 27 s.", "Our DFT code, r²SCAN single point with band energies (20 atoms, 49 k-points, bands at 4 k-points): 20 s on 4 vCPUs (AMD EPYC).", "Our DFT code, HSE06 single point with band energies (20 atoms, 25 k-points, bands at 3 k-points): 3.7 min on 16 vCPUs (AMD EPYC).", "Our DFT code, r²SCAN DFPT Γ-point phonons, permittivity and Born charges with their ground state (20 atoms, 32 k-points, further k-points of its own for the field's response): 3.4 min on 16 vCPUs (AMD EPYC).", "pydefect, finite-size charge corrections, 25 runs: 2 to 4 s each on 4 vCPUs, summing to 57 s.", "Our DFT code, DD-RSH-CAM single point of the perfect supercell for the step to the valence-band top (60 atoms, 1 k-point): 27 s on 16 vCPUs (Intel Xeon).", "Our DFT code, DD-RSH-CAM single point with band edges for the step to the valence-band top (20 atoms, 50 k-points): 56 s on 16 vCPUs (Intel Xeon).", "Its runs, timed or not, include those on the perfect crystal, and the semilocal search for the defect's structures."]}}